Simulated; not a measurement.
{"formula": "PtC10N2H8Cl4", "space_group": "P-1", "property": "relaxed structure and formation energy", "method": {"name": "r²SCAN+rVV10", "program": "dft", "known_error": "On molecular and organic crystals with hydrogen in our tests, none with a Hubbard U, it put 14 formation energies 0.1 eV per atom below their measured enthalpies, and made volumes 5% too small, on average. Its competing phases and elements may have used any of our builds. Put on one zero, their energies agreed within 0.13 meV per atom in nine of ten, but about one magnetic run in fifty ended in another state."}, "notes": ["A learned potential took the relaxation's first steps, and DFT finished it. No distortion of lower symmetry was looked for, except any that an order of spins or orbitals brings, so the crystal may be unstable against one.", "The values with spin–orbit coupling rest on a further run, with no atom moved. All the others leave it out.", "The hull is built from a list of measured and predicted phases of these elements, in the same method. Most of those were relaxed by a learned potential and then loosely by DFT, which in a few left the potential's cell as it was.", "In our tests the cohesive energies of 22 transition metals missed by 0.4 eV per atom on average, and a compound carries its elements' errors in proportion.", "The formation energy leaves out zero-point energy, which matters with so much hydrogen.", "The cohesive energy is relative to free atoms, and not to free molecules.", "An organic compound can lie far above the hull and still keep, since its bonds change only over high barriers.", "A label such as H1 counts that element's sites, in the structure's order.", "The formation energy is relative to N₂ molecules, H₂ molecules, fcc Pt, graphite and Cl₂ molecules.", "Our list of phases has no other structure of this formula, so none was compared.", "In a crystal of molecules, the gap in r²SCAN+rVV10 was typically 35 to 45% narrower than by G₀W₀ in our tests.", "With spin–orbit coupling a gap in r²SCAN+rVV10 is usually too narrow, so it needn't be nearer the real one than the gap without."], "values": {"formation_energy_eV_per_atom": -0.15, "energy_above_hull_meV_per_atom": 276, "cohesive_energy_eV_per_atom": 4.82, "band_gap_eV": 2.63, "gap_is_direct": true, "least_direct_gap_eV": 2.63, "density_g_per_cm3": 2.5, "volume_Å3_per_atom": 13.11, "magnetic_order": "none", "formation_energy_with_spin_orbit_eV_per_atom": -0.148, "band_gap_with_spin_orbit_eV": 2.43, "least_direct_gap_with_spin_orbit_eV": 2.43, "dimensions_of_bonding": 0, "is_polar": false, "nearest_neighbours_Å": {"H–C": 1.08, "N–C": 1.34, "C–C": 1.38, "C–Cl": 1.72, "N–Pt": 2.01, "Pt–Cl": 2.3}, "neighbours": {"N": "2 C at 1.34 and 1.35 Å (119° apart) and 1 Pt at 2.01 Å", "H1, H2, H3 and H4": "1 C at 1.08 Å", "Pt": "2 N at 2.01 Å (180° apart) and 2 Cl at 2.30 Å [PtN₂Cl₂ square]", "C1 and C5": "1 H at 1.08 Å, 1 N at 1.34 to 1.35 Å and 1 C at 1.38 Å (N–C–C 122°)", "C2 and C4": "1 H at 1.08 Å and 2 C at 1.38 to 1.39 Å (C–C–C 118°)", "C3": "2 C at 1.39 Å (120° apart) and 1 Cl at 1.72 Å", "Cl1": "1 Pt at 2.30 Å", "Cl2": "1 C at 1.72 Å"}, "lowest_mixture_of_other_formulas": [{"formula": "C", "share_of_atoms": 0.4}, {"formula": "(NH4)2PtCl6", "space_group": "P2_1/c", "share_of_atoms": 0.34, "formation_energy_eV_per_atom": -0.754, "structure_is_by_analogy": true}, {"formula": "NH4Cl", "space_group": "P-43m", "share_of_atoms": 0.24, "formation_energy_eV_per_atom": -0.706, "structure_is_from": "the Materials Project"}, {"formula": "Pt", "share_of_atoms": 0.02}], "energy_above_that_mixture_meV_per_atom": 276}, "measured": ["Measured at 150 K: a = 5.383 Å, b = 6.929 Å, c = 9.491 Å, α = 75.22°, β = 83.95° and γ = 83.36° (Zordan and Brammer, Crystal Growth & Design, 2006; COD 4508640). The relaxed volume is 3.3% smaller. In the measured cell, the relaxed fractional coordinates put every atom but H within 0.04 Å of its measured place, and every H within 0.16 Å. A measured place of H is often rough, above all where it was found with X-rays, which hardly see H and put it too near the atom that it is bonded to.", "Measured: volume 12.78 Å³/atom (150 K, diffraction)."], "structure": {"cell": {"a": 5.307, "b": 6.919, "c": 9.324, "alpha": 74.9, "beta": 85.07, "gamma": 83.18}, "sites": [["N", "2i", 0.2635, 0.9063, 0.8579], ["H", "2i", 0.0804, 0.6552, 0.865], ["H", "2i", 0.204, 0.9533, 0.3433], ["H", "2i", 0.3783, 0.5402, 0.6784], ["H", "2i", 0.4752, 0.1454, 0.8396], ["Pt", "1a", 0, 0, 0], ["C", "2i", 0.2391, 0.7386, 0.8147], ["C", "2i", 0.3601, 0.0436, 0.301], ["C", "2i", 0.3912, 0.2129, 0.3483], ["C", "2i", 0.407, 0.6745, 0.7111], ["C", "2i", 0.4619, 0.012, 0.802], ["Cl", "2i", 0.0611, 0.6908, 0.168], ["Cl", "2i", 0.1828, 0.2821, 0.4823]], "relaxed_in": "r²SCAN+rVV10", "before_relaxation": {"source": "a measured one from the Crystallography Open Database", "space_group": "P-1", "cell": {"a": 5.383, "b": 6.929, "c": 9.491, "alpha": 75.22, "beta": 83.95, "gamma": 83.36}, "sites": [["N", "2i", 0.2611, 0.906, 0.8568], ["H", "2i", 0.1007, 0.6617, 0.8568], ["H", "2i", 0.2243, 0.9693, 0.3401], ["H", "2i", 0.3823, 0.5551, 0.6828], ["H", "2i", 0.4794, 0.1292, 0.8309], ["Pt", "1a", 0, 0, 0], ["C", "2i", 0.2373, 0.7382, 0.8144], ["C", "2i", 0.3638, 0.0445, 0.3025], ["C", "2i", 0.3951, 0.2134, 0.3489], ["C", "2i", 0.4038, 0.6734, 0.7116], ["C", "2i", 0.4604, 0.0123, 0.7996], ["Cl", "2i", 0.0628, 0.6948, 0.1652], ["Cl", "2i", 0.1858, 0.2839, 0.4814]]}}, "notes_on_the_results": {"notes": ["The strongest bonds, judged by their lengths, form separate PtC₁₀N₂H₈Cl₄ groups, and the shortest contact between those is H–Cl at 2.69 Å. Between atoms other than H it is C–Cl at 3.43 Å.", "No moments survive from a start with parallel spins.", "The band gap is direct, at the zone-boundary point k = (0, 0.5, 0.5). The valence bands are as high at the zone-boundary point k = (0, 0.5, 0), to within 0.01 eV. Here k is in the reciprocal axes of the conventional cell."]}, "run_times": {"relaxation_and_ground_state": ["The learned potential PET-MAD, first guess at the structure, which DFT may not use (25 atoms): 15 s on 4 vCPUs (AMD EPYC).", "r²SCAN+rVV10 single point, 2 runs (25 atoms): 6 s (24 k-points) and 12 s (32 k-points, spin-polarised) on 16 vCPUs (Intel Xeon).", "r²SCAN+rVV10 relaxation, 2 runs (25 atoms): 17 s (140 k-points, 2 steps) and 23 s (32 k-points, 12 steps) on 16 vCPUs (Intel Xeon).", "r²SCAN+rVV10 single point with band energies, 3 runs (25 atoms, 32 k-points): from 6 s (bands at 45 k-points) to 17 s (bands at 132 k-points) on 16 vCPUs, summing to 33 s.", "r²SCAN+rVV10+SOC single point with band energies, 2 runs (25 atoms, 24 k-points): 11 s (with a search for the band edges over many further k-points) and 18 s (bands at 14 k-points) on 16 vCPUs.", "Together these used 33 vCPU-minutes."]}}